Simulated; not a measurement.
{"reaction": "GeMe3(NHiPr) → GeMe3(NH2) + propene", "what": "Loss of an alkene from NHiPr in (isopropylamino)trimethylgermane, in the gas", "ligands": {"Me": "methyl", "NHiPr": "isopropylamido", "NH2": "amido"}, "about": "Each species is calculated as one uncharged molecule in vacuum, in its lowest form found, whatever its form in a real solid, liquid or vapour. Molecules are chosen to fill series, and some have never been made.", "series": ["Loss of an alkene from NHiPr in MMe3(NHiPr), in the gas", "Loss of an alkene from X in GeMe3X, in the gas"], "method": {"program": "The DFT code, in Gaussian basis sets, with all electrons and scalar relativity (X2C).", "structures": "Shapes, conformers and spins were searched with the learned potential OrbMol-v2. The lowest few of each spin were then relaxed in PBE0-D3(BJ), which also gave the harmonic vibrations. That used x2c-TZVPPall on C and H, and the energies' basis on other atoms.", "energies": "Single points on those structures, each with a search for lower electronic states, in x2c-TZVPPall (quadruple zeta from K on) with added diffuse functions, and with no counterpoise correction. Open shells are unrestricted, and so is a singlet where that lowers it. Each species has the spin that is lowest in ωB97M-V, which is the main method. ωB97M(2) is a double hybrid.", "CCSD(T)": "On restricted Hartree–Fock orbitals, in x2c-TZVPPall, plus MP2's change on going to x2c-QZVPPall with added diffuse functions. Hf to Hg instead have cc-pwCVTZ-PP and cc-pwCVQZ-PP, with core potentials. The valence is correlated, with any shells just under it, and the rest is frozen. It isn't extrapolated to a complete basis.", "thermal_terms": "An ideal gas at 1 bar, of rigid rotors with PBE0-D3(BJ)'s unscaled harmonic vibrations. The entropy of modes under about 100 cm⁻¹ is damped by Grimme's formula. Only one conformer counts, so entropies and free energies of floppy molecules are rough. All the methods share these terms, and the spin–orbit shift.", "charges_and_bond_orders": "Intrinsic charges and spin populations come from the DFT code's own form of intrinsic atomic orbitals, and bond orders are Wiberg–Mayer indices in similar orbitals.", "spin_orbit_coupling": "Only degenerate radicals' first-order lowering is counted, from their PBE0 orbitals, or for a free atom from the DFT code's built-in PBE atom."}, "check_against_measurements": "This kind of step is unchecked, as the check had no such case. On 16 measured enthalpies of reductive elimination (of H2, CH4, SiH4 or a halogen, mostly from groups 13 and 14), ωB97M-V is off by a mean of 11 kJ/mol (3.7%), and passes the marks that were set beforehand.", "check_of_the_search": "Of 139 random reactions that were searched again, with 2.5 times the effort and other random starts, 0 of 263 species and 2 of 32 saddles came out over 4 kJ/mol lower. The largest fall in a barrier was 41 kJ/mol (13%). The reaction enthalpies moved by a mean of 0.1 kJ/mol (0.04%). That leaves out 1 whose repeat hadn't ended.", "products_less_reactants": {"enthalpy_at_298_K_kJ_per_mol": {"ωB97M-V": 65.0, "PBE0-D3(BJ)": 74.4, "r²SCAN-D4": 65.8, "ωB97M(2)": 67.3, "CCSD(T)": 63.7}, "agreement": "The 5 values agree on its sign. They span 11 kJ/mol, or 17% of ωB97M-V's.", "its_parts_kJ_per_mol": {"ωB97M-V electronic energy": 75.4, "spin–orbit shift": 0.0, "PBE0-D3(BJ) zero-point energy": -13.3, "heating to 298 K": 2.8}, "PBE0-D3(BJ)_entropy_at_298_K_J_per_mol_K": 181, "ωB97M-V_Gibbs_energy_at_1_bar_kJ_per_mol": {"298 K": 11, "500 K": -27, "700 K": -66}, "D3(BJ)_dispersion's_part_of_PBE0's_value_kJ_per_mol": 14.5}, "barrier": {"path": "One step, in the reactant's spin, in which a hydrogen moves from the alkyl group's second carbon to the ligand's donor atom, whose bond to that group breaks. No other mechanism was searched, and one may be faster.", "search": "It's the lowest found in 24 tries with the learned potential OrbMol-v2, refined in PBE0-D3(BJ). Only the potential's own saddle, which lies close by, was followed downhill to both sides.", "check_against_measurements": "This kind of step is unchecked, as the check had no such case. A check on 9 measured activation energies (of β-hydride elimination from alkyls of B, Al and Ga, and of the decay of SiH4, Si2H6 and GeH4) missed its marks, as only 5 gave a saddle in PBE0. With ωB97M-V added for such saddles, 9 of the same cases give one, and ωB97M-V is off by a mean of 10 kJ/mol (6.3%), and most on Si2H6, whose saddle lies under its products. Its changes between like molecules are 83% off, and too few are clear for a verdict.", "from_the_separate_reactants_to_the_saddle_without_tunnelling": {"enthalpy_at_298_K_kJ_per_mol": {"ωB97M-V": 267.0, "PBE0-D3(BJ)": 260.1, "r²SCAN-D4": 256.3, "ωB97M(2)": 270.1, "CCSD(T)": 269.2}, "agreement": "The 5 values agree on its sign. They span 14 kJ/mol, or 5% of ωB97M-V's.", "its_parts_kJ_per_mol": {"ωB97M-V electronic energy": 282.7, "spin–orbit shift": 0.0, "PBE0-D3(BJ) zero-point energy": -15.1, "heating to 298 K": -0.5}, "PBE0-D3(BJ)_entropy_at_298_K_J_per_mol_K": -3, "ωB97M-V_Gibbs_energy_at_1_bar_kJ_per_mol": {"298 K": 268, "500 K": 269, "700 K": 270}, "D3(BJ)_dispersion's_part_of_PBE0's_value_kJ_per_mol": -2.3}, "saddle_in_PBE0-D3(BJ)": {"imaginary_wavenumber_cm⁻¹": 922, "breaking": [{"bond": "C–H", "length_Å": 1.734, "order": 0.29}, {"bond": "N–C", "length_Å": 1.557, "order": 0.85}], "forming": [{"bond": "N–H", "length_Å": 1.132, "order": 0.58}], "moving_hydrogen's_intrinsic_charge_e": 0.29, "centre's_intrinsic_charge_e": 1.11, "atoms_Å": "Ge 0.000 0.000 0.000; C 0.359 -0.025 1.908; H -0.565 -0.154 2.473; H 1.038 -0.842 2.155; H 0.822 0.915 2.212; C 1.606 0.137 -1.067; H 2.099 1.089 -0.871; H 1.354 0.071 -2.125; H 2.294 -0.673 -0.828; C -1.343 1.315 -0.480; H -2.258 1.165 0.095; H -0.970 2.320 -0.276; H -1.578 1.241 -1.541; C 0.382 -3.136 -1.900; C 0.164 -2.937 -0.433; C -0.565 -4.068 0.257; N -0.766 -1.690 -0.470; H 0.289 -4.174 -2.221; H 1.318 -2.709 -2.267; H -0.805 -1.914 -1.579; H 1.037 -2.644 0.166; H 0.094 -4.932 0.338; H -1.432 -4.367 -0.338; H -0.902 -3.803 1.263; H -1.654 -1.856 0.003"}}, "rates": {"method": "Transition-state theory for this one path, with no tunnelling or recrossing. It's capped where the step or its reverse would outrun the collisions of hard spheres 5 Å across. It's the forward rate alone, in the high-pressure limit, so a small molecule at a reactor's pressure can be far slower, and a surface far faster. The rates aren't checked against measurements, and an error of 10 kJ/mol changes one 8-fold at 300 °C. The methods share their entropies, whose error can be tenfold too, and isn't in the spread.", "200 °C": {"log10_of_the_rate_per_s": {"ωB97M-V": -16.7, "PBE0-D3(BJ)": -15.9, "r²SCAN-D4": -15.5, "ωB97M(2)": -17.0, "CCSD(T)": -16.9}, "spread_across_methods_in_powers_of_ten": 1.5, "in_ωB97M-V": {"set_by": "the saddle", "ΔH_kJ_per_mol": 267, "log10_of_the_prefactor_of_exp(−ΔH/RT)_per_s": 12.8}}, "300 °C": {"log10_of_the_rate_per_s": {"ωB97M-V": -11.5, "PBE0-D3(BJ)": -10.8, "r²SCAN-D4": -10.5, "ωB97M(2)": -11.7, "CCSD(T)": -11.7}, "spread_across_methods_in_powers_of_ten": 1.3, "in_ωB97M-V": {"set_by": "the saddle", "ΔH_kJ_per_mol": 267, "log10_of_the_prefactor_of_exp(−ΔH/RT)_per_s": 12.8}}, "400 °C": {"log10_of_the_rate_per_s": {"ωB97M-V": -7.8, "PBE0-D3(BJ)": -7.2, "r²SCAN-D4": -7.0, "ωB97M(2)": -8.0, "CCSD(T)": -8.0}, "spread_across_methods_in_powers_of_ten": 1.1, "in_ωB97M-V": {"set_by": "the saddle", "ΔH_kJ_per_mol": 266, "log10_of_the_prefactor_of_exp(−ΔH/RT)_per_s": 12.9}}}, "species": [{"species": "GeMe3(NHiPr)", "name": "(isopropylamino)trimethylgermane", "formula": "C6H17GeN", "spin": "singlet", "starts_relaxed": {"by the learned potential": 32, "by DFT, until clearly higher": 3}, "in_PBE0-D3(BJ)": {"bonds_to_the_centre": [{"ligand": "Me", "count": 2, "distances_Å": {"Ge–C": 1.947}, "bond_order": 0.89, "relaxed_force_constant_N_per_m": 260, "ligand's_intrinsic_charge_e": -0.26}, {"ligand": "Me", "count": 1, "distances_Å": {"Ge–C": 1.957}, "bond_order": 0.86, "relaxed_force_constant_N_per_m": 246, "ligand's_intrinsic_charge_e": -0.27}, {"ligand": "NHiPr", "count": 1, "distances_Å": {"Ge–N": 1.841}, "bond_order": 0.87, "relaxed_force_constant_N_per_m": 313, "ligand's_intrinsic_charge_e": -0.34}], "angles_degrees": {"C–Ge–C": [109, 110, 112], "C–Ge–N": [106, 107, 113]}, "centre's_charge_e": {"intrinsic": 1.12, "Bader": 1.77}, "dipole_moment_D": 0.67, "highest_filled_level_eV": -6.19, "orbital_gap_eV": 5.9, "zero_point_energy_kJ_per_mol": 578.2, "entropy_at_298_K_J_per_mol_K": 478, "strongest_harmonic_infrared_bands_[cm⁻¹,km/mol]": [[508, 60], [835, 148], [1199, 74], [3037, 57], [3111, 60]], "atoms_Å": "Ge 0.000 0.000 0.000; C 0.616 0.028 1.846; H -0.228 -0.100 2.524; H 1.328 -0.780 2.024; H 1.111 0.974 2.071; C 1.526 0.312 -1.185; H 1.973 1.285 -0.972; H 1.216 0.294 -2.231; H 2.290 -0.452 -1.036; C -1.388 1.323 -0.316; H -2.242 1.135 0.335; H -1.010 2.326 -0.114; H -1.723 1.288 -1.354; C 0.478 -3.202 -1.709; C -0.031 -2.864 -0.312; C -0.842 -4.019 0.259; N -0.804 -1.634 -0.267; H 1.081 -4.112 -1.707; H 1.081 -2.390 -2.116; H -0.367 -3.365 -2.385; H 0.839 -2.717 0.340; H -0.264 -4.946 0.272; H -1.734 -4.189 -0.350; H -1.168 -3.791 1.274; H -1.535 -1.628 -0.965"}}, {"species": "GeMe3(NH2)", "name": "aminotrimethylgermane", "formula": "C3H11GeN", "spin": "singlet", "starts_relaxed": {"by the learned potential": 24, "by DFT, until clearly higher": 1}, "in_PBE0-D3(BJ)": {"bonds_to_the_centre": [{"ligand": "Me", "count": 2, "distances_Å": {"Ge–C": 1.944}, "bond_order": 0.9, "relaxed_force_constant_N_per_m": 264, "ligand's_intrinsic_charge_e": -0.25}, {"ligand": "Me", "count": 1, "distances_Å": {"Ge–C": 1.955}, "bond_order": 0.86, "relaxed_force_constant_N_per_m": 250, "ligand's_intrinsic_charge_e": -0.28}, {"ligand": "NH2", "count": 1, "distances_Å": {"Ge–N": 1.85}, "bond_order": 0.88, "relaxed_force_constant_N_per_m": 302, "ligand's_intrinsic_charge_e": -0.35}], "angles_degrees": {"C–Ge–C": [110, 112], "C–Ge–N": [106, 113]}, "centre's_charge_e": {"intrinsic": 1.14, "Bader": 1.76}, "dipole_moment_D": 1.03, "highest_filled_level_eV": -6.87, "orbital_gap_eV": 6.52, "zero_point_energy_kJ_per_mol": 355.6, "entropy_at_298_K_J_per_mol_K": 394, "strongest_harmonic_infrared_bands_[cm⁻¹,km/mol]": [[563, 80], [577, 75], [605, 42], [839, 115], [3143, 43]], "atoms_Å": "Ge 0.000 0.000 0.000; C 0.368 0.158 1.902; H -0.515 -0.117 2.478; H 1.189 -0.502 2.189; H 0.649 1.181 2.154; C 1.587 0.491 -1.031; H 1.862 1.530 -0.842; H 1.399 0.374 -2.099; H 2.430 -0.144 -0.756; C -1.513 1.091 -0.546; H -2.397 0.818 0.029; H -1.299 2.149 -0.385; H -1.728 0.944 -1.606; N -0.520 -1.754 -0.271; H -0.788 -1.961 -1.224; H 0.172 -2.436 0.006"}}, {"species": "propene", "name": "propene", "formula": "C3H6", "smiles": "C=CC", "spin": "singlet"}], "run_times": ["search over shapes, conformers and spins, with the learned potential OrbMol-v2, 3 runs (9 to 25 atoms): 18 to 184 s each on 4 vCPUs (AMD EPYC).", "PBE0-D3(BJ) relaxations and vibrations, in the DFT code, 2 runs (16 to 25 atoms): 92 to 351 s each on 8 vCPUs (AMD EPYC).", "single points in four functionals, with PBE0's charges and bond orders, in the DFT code, 3 runs (16 to 25 atoms): 66 to 201 s each on 8 vCPUs (AMD EPYC).", "PBE0-D3(BJ) relaxations and vibrations, in the DFT code (9 atoms): 12 s on 4 vCPUs (AMD EPYC).", "single points in four functionals, with PBE0's charges and bond orders, in the DFT code (9 atoms): 27 s on 4 vCPUs (AMD EPYC).", "CCSD(T) in a triple-zeta basis, and MP2 in a quadruple-zeta one, in the DFT code, 2 runs (25 atoms): 490 to 604 s each on 32 vCPUs (AMD EPYC).", "CCSD(T) in a triple-zeta basis, and MP2 in a quadruple-zeta one, in the DFT code (16 atoms): 72 s on 16 vCPUs (AMD EPYC).", "CCSD(T) in a triple-zeta basis, and MP2 in a quadruple-zeta one, in the DFT code (9 atoms): 7 s on 8 vCPUs (AMD EPYC).", "search for the saddle point, with the learned potential OrbMol-v2 (25 atoms): 526 s on 4 vCPUs (AMD EPYC).", "PBE0-D3(BJ) saddle search and vibrations, in the DFT code (25 atoms): 192 s on 8 vCPUs (AMD EPYC)."]}